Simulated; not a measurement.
{"formula": "Cs2UTe3", "space_group": "C2/m", "property": "band gap", "method": {"name": "HSE06, without phonons or spin–orbit coupling", "program": "dft", "known_error": "We have no test on such magnets, and in our tests on four magnetic dioxides of actinides HSE06 missed the measured gap by 0.3 eV on average."}, "notes": ["HSE06's band edges were sought on its k-mesh, at points where the ground state's bands lie at or near their edges, and where its own levels pointed to a narrower gap. So a place that symmetry doesn't fix is usually taken from those bands, and is only rough.", "HSE06 with spin–orbit coupling isn't set up here for magnets.", "Spin–orbit coupling, which is left out, splits a partly filled f shell, and may change this gap markedly.", "Coordinates of k are in the reciprocal axes of the conventional cell.", "The remaining notes are on the crystal's structure and ground state.", "A partly filled 5f shell has several states in r²SCAN, and a calculation can end in one that is up to 0.1 eV per atom above the lowest, with another gap and another ranking of the magnetic orders.", "The ground state's moments on uranium are the spins alone, without the orbital moments that spin–orbit coupling brings. The real moments on uranium, and their order, may be quite different, or they may vanish.", "The ground state's two gaps alone don't show whether spin–orbit coupling has inverted the bands.", "r²SCAN+rVV10 can choose the wrong magnetic order, or give one to a crystal that really has none."], "values": {"band_gap_eV": 1.8, "gap_type": "indirect", "valence_top_at": "Γ", "conduction_bottom_at": "zone-boundary point k = (0.5, 0.5, −0.5)", "least_direct_gap_eV": 1.93, "least_direct_gap_at": "near k = (0.64, 0, −0.52)", "band_gap_with_spin_orbit_eV": null}, "structure": {"cell": {"a": 8.277, "b": 14.264, "c": 9.306, "beta": 107.4}, "sites": [["Cs", "2a", 0, 0, 0], ["Cs", "2d", 0, 0.5, 0.5], ["Cs", "4g", 0, 0.3543, 0], ["U", "4h", 0, 0.1687, 0.5], ["Te", "4i", 0.1786, 0, 0.6934], ["Te", "8j", 0.2355, 0.1946, 0.2967]], "relaxed_in": "r²SCAN+rVV10", "starting_structure": "a calculated one, made by putting other elements into a structure from the Materials Project or the Crystallography Open Database and relaxing it with the learned potential PET-OMat"}, "ground_state": {"method": "r²SCAN+rVV10", "program": "dft", "energy_above_hull_meV_per_atom": 31, "band_gap_eV": 0.7, "band_gap_with_spin_orbit_eV": 0.42, "magnetic_order": "antiferromagnetic"}, "notes_on_the_results": {"notes": ["The remaining notes are on the crystal's structure and ground state.", "The crystal lies 31 meV per atom above another structure of this formula, one built by analogy with a form of Rb₂ZrTe₃, in space group P2_1/c.", "A run with spin–orbit coupling can settle in several states, so it was started both afresh and from the saved density of a run without the coupling. The start from the density gives the values with the coupling, since it ended 44 meV per uranium atom below the fresh start, which had a gap of 0.50 eV. These starts can't rule out a still lower state. Each run that read the density was on the DFT code, and its time includes a repeat of the run that saved it."]}, "run_times": {"this_property": ["HSE06 single point with band energies (12 atoms, 18 k-points, bands at 8 k-points, spin-polarised): 26 min on 16 vCPUs (Intel Xeon).", "HSE06 single point with band energies (12 atoms, 18 k-points, bands at 8 k-points, spin-polarised): 12 min on 32 vCPUs (Intel Xeon).", "PBEsol+U single point, 2 runs (12 atoms, 5 k-points, spin-polarised): 26 to 73 s each on 4 vCPUs (Intel Xeon).", "PBEsol+U search for the lowest filling of the orbitals (12 atoms, 5 k-points, spin-polarised, light settings): 4.2 min on 4 vCPUs (Intel Xeon).", "Together these used 14 vCPU-hours."]}}